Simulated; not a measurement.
{"formula": "Zr3GeO8", "space_group": "I-42m", "property": "surface energy and band edges", "of": {"face": "(0 0 1)", "terminations": ["2 O, with ZrGe at 0.93 Å beneath it as cut", "2 O, with 2 Zr at 0.95 Å beneath it as cut"]}, "method": {"name": "r²SCAN on a slab, with HSE06 for the band edges that are marked so", "program": "dft", "known_error": "In our tests on ten faces, ionisation energies were on average 0.4 eV off in HSE06 and 0.8 in r²SCAN, and up to 1.1 and 1.7 too low (MgO), and seven faces' affinities 0.3 and 0.4 eV off on average, and up to 0.9 and 1.2; the surface energy is untested."}, "notes": ["The band edges are the crystal's own, and leave out the face's states in the gap, which either side may hold.", "The cut breaks 23.9 Zr–O (2.18 to 2.46 Å) bonds per nm², for the two new faces together.", "The slab's two sides differ, so its energy and stress are their means, and any pair of numbers is in the order of the terminations.", "The slab is bare and stoichiometric. A learned potential (PET-OMat) chose its cut and starting positions, from which r²SCAN relaxed it, with its middle held. A reconstruction may have been missed.", "The remaining notes are on the crystal's structure and ground state.", "The gap in r²SCAN is typically 20 to 30% too narrow, by our tests."], "values": {"mean_surface_energy_J_per_m2": 1.34, "ionisation_energy_eV": [7.88, 8.0], "electron_affinity_eV": [3.29, 3.4], "ionisation_energy_hse06_eV": [8.63, 8.78], "electron_affinity_hse06_eV": [2.91, 3.05], "filled_surface_states_above_valence_top_eV": 0.27, "mean_tensile_surface_stress_averaged_over_directions_N_per_m": 3.1, "outer_atoms_move_out_from_slab_middle_A": [{"O": -0.07}, {"O": 0.0}]}, "structure": {"cell": {"a": 5.015, "c": 10.493}, "sites": [["Zr", "2a", 0, 0, 0], ["Zr", "4d", 0, 0.5, 0.25], ["Ge", "2b", 0, 0, 0.5], ["O", "8i", 0.1961, 0.1961, 0.1598], ["O", "8i", 0.2132, 0.2132, 0.4113]], "relaxed_in": "r²SCAN", "starting_structure": "a measured one from the Crystallography Open Database", "slab": {"atoms": 36, "thickness_A": 15.7, "surface_cell": {"a": 5.01, "b": 5.01, "gamma": 90.0}}}, "ground_state": {"method": "r²SCAN", "program": "dft", "energy_above_hull_meV_per_atom": 2, "magnetic_order": "none"}, "run_times": {"this_property": ["The learned potential PET-OMat, first guess at the structure, which DFT may not use (12 atoms): 7 s on 4 vCPUs (AMD EPYC).", "The learned potential PET-OMat, screening and relaxations of candidate slabs, 3 runs (at most 128 atoms): from 2.4 min (1 face) to 9.8 min (12 faces) on 16 vCPUs (AMD EPYC), summing to 15 min.", "r²SCAN single point, 9 runs: from 4 s (12 atoms, 80 k-points) to 33 s (36 atoms, 16 k-points, cell with vacuum) on 4 vCPUs (AMD EPYC), summing to 2.3 min.", "r²SCAN single point, 6 runs (cell with vacuum): from 17 s (48 atoms, 12 k-points) to 94 s (72 atoms, 12 k-points) on 16 vCPUs (AMD EPYC), summing to 5.0 min.", "r²SCAN relaxation in a fixed cell, 6 runs (cell with vacuum): from 19 s (24 atoms, 16 k-points, 4 steps) to 5.1 min (60 atoms, 12 k-points, 11 steps) on 16 vCPUs (AMD EPYC), summing to 14 min.", "r²SCAN single point with band energies, 3 runs (cell with vacuum): from 25 s (36 atoms, 16 k-points, bands at 24 k-points) to 4.0 min (60 atoms, 16 k-points, bands at 29 k-points) on 16 vCPUs (AMD EPYC), summing to 6.2 min.", "r²SCAN single point with band energies (12 atoms, 75 k-points, bands at 1 k-point): 3 s on 4 vCPUs (AMD EPYC).", "HSE06 single point with band energies (12 atoms, 75 k-points, bands at 4 k-points): 88 s on 16 vCPUs (Intel Xeon).", "HSE06 single point, 3 runs (cell with vacuum): from 66 s (24 atoms, 9 k-points) to 3.4 min (48 atoms, 4 k-points) on 16 vCPUs, summing to 6.9 min.", "Together these used 13 vCPU-hours.", "These runs were for 3 cuts of its faces together."]}}